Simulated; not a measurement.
{"formula": "Y4Ir2InGe4", "space_group": "C2/m", "property": "Mössbauer parameters", "of": {"nucleus": "193Ir"}, "method": {"name": "r²SCAN", "program": "dft", "known_error": "These runs use's own PAW data, which differ from the ground state's."}, "notes": ["Spin–orbit coupling is left out, which can move the gradients at and beside Ir and In. In our tests it moved some heavy elements' by next to nothing, and Bi's in Bi₂Se₃ by over half."], "structure": {"cell": {"a": 15.726, "b": 4.273, "c": 7.002, "beta": 106.84}, "sites": [["Y", "4i", 0.3454, 0, 0.0697], ["Y", "4i", 0.4131, 0, 0.6159], ["Ir", "4i", 0.2194, 0, 0.6288], ["In", "2a", 0, 0, 0], ["Ge", "4i", 0.0644, 0, 0.6589], ["Ge", "4i", 0.2006, 0, 0.2559]], "relaxed_in": "r²SCAN", "starting_structure": "a guess, made by putting other elements into another crystal's structure, and relaxing or resizing it with learned potentials"}, "values": {"sites": {"Ir": {"isomer_shift_mm_per_s": -0.45, "quadrupole_splitting_mm_per_s": 2.05, "Vzz_1e21_V_per_m2": 12.1, "asymmetry": 0.77, "Vzz_axis": "at 84° to its shortest bond (to Ge)"}}}, "ground_state": {"method": "r²SCAN", "program": "dft", "energy_above_hull_meV_per_atom": 17, "magnetic_order": "none"}, "notes_on_the_results": {"notes": ["The parameters are for atoms at rest. Velocities are for the γ ray of 73 keV. The splitting has the sign of eQVzz, for the ground level's tabulated quadrupole moment Q of +751 mb (Stone, IAEA, INDC(NDS)-0833, 2021).", "By Löwdin's projections in the DFT code, Ir's d orbitals hold 8.08 electrons, and dxy + dx²−y² − (dxz + dyz)/2 − dz² is +0.06, with z along the axis of Vzz. These counts move charge from anions to cations, so they compare only between sites with like neighbours, and to about 0.03 electron. A positive imbalance makes Vzz more positive, but uneven p orbitals, which aren't counted, often outweigh it.", "The isomer shift is against Ir metal, from the density at the nucleus by a straight line that is fitted to the measured shifts of 7 sites. So few sites make the known error itself unsure, and five of them are complex ions, which we calculated in salts of our own choice."]}, "run_times": {"this_property": ["r²SCAN single point with electric field gradients (11 atoms, 960 k-points): 81 s on 4 vCPUs (Intel Xeon).", "r²SCAN single point with electric field gradients on a coarser k-mesh as a check (11 atoms, 432 k-points): 35 s on 4 vCPUs (Intel Xeon).", "r²SCAN single point (11 atoms, 432 k-points): 24 s on 16 vCPUs (AMD EPYC).", "Together these used 14 vCPU-minutes."]}}